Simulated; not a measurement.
{"material": "Fd-3m LaPt₂(100) on Fd-3m LaMg₂(100)", "family": "joints between two conductors", "design": {"substrate": "LaMg2", "film": "LaPt2", "fit": 1}, "method": "One abrupt interface between two stoichiometric slabs in vacuum, at 0 K, with the film strained to the substrate. Indices are on the axes of each space group's standard setting. Each crystal was relaxed beforehand in r²SCAN+rVV10 in VASP. The learned potential PET-MAD ranked its faces and endings, and with D3 chose the arrangement, and but for magnetic metals and some other magnets set the film's thinning and inner displacements and each slab's far face, which DFT holds as they are. r²SCAN+rVV10 in our DFT code (PAW, 480 eV, dipole correction) relaxed up to 6 Å on each side of the interface, and the same atoms of each slab alone, for up to three pairs of endings. The values are those of the pair with the highest work of separation less the cost of its two cuts, which is the potential's less what the bare slabs gain in DFT.", "check_against_measurements": {"summary": "The works were compared with published values for 30 pairs. The 6 pairs of solid elements, whose values rest on estimated surface energies, were 0.27 J/m² off (root mean square), but the 24 of a metal on a carbide, nitride or boride, mostly measured as liquid drops and then raised by 28% (the median by which the solid metals' calculated surface energies exceed their liquids' measured surface tensions), were 1.3 J/m² too high on average, and their differences hardly beat predicting none (1.15 against 1.26 J/m²). The work functions of 41 faces, nearly all of elements, were 0.31 eV off, and 0.11 eV too low on average. Works between other compounds, and the distance, are unchecked. About a fifth of the library was added after this comparison: most of its magnets, ordered alloys and semimetals, every crystal of over 24 atoms, and those with Pr, Nd or a noble gas.", "properties": {"work of separation": {"bar": "missed, with an error in a change of 1.18 J/m², against a bar of 0.45 and 1.44 for predicting no change", "least_change_taken_as_resolved": "1.45 J/m²"}, "contact potential": {"bar": "missed, with an error in a change of 0.41 eV, against a bar of 0.30 and 0.82 for predicting no change", "least_change_taken_as_resolved": "0.45 eV"}}}, "warnings": ["Nothing tests how far the two crystals would react in time, or whether this interface could be grown. Other faces, endings or oxygen contents can give very different values."], "caution": "Some of these results are doubtful; see the notes after them.", "substrate": {"formula": "LaMg2", "space_group": "Fd-3m", "lattice_lengths_A": [8.759, 8.759, 8.759], "face": "(100)", "cells_in_the_ending": 1, "outer_planes_before_relaxing": "La, Mg₂ at 1.1 Å, La at 2.2 Å", "on_the_relaxed_bare_face": "each element's outermost atom lies at a depth of 0.0 Å for La and 0.8 Å for Mg", "bare_work_function_eV": 2.92}, "film": {"formula": "LaPt2", "space_group": "Fd-3m", "lattice_lengths_A": [7.801, 7.801, 7.801], "face": "(100)", "cells_in_the_ending": 1, "outer_planes_before_relaxing": "Pt₂, La at 1.0 Å, Pt₂ at 2.0 Å, La at 2.9 Å", "on_the_relaxed_bare_face": "each element's outermost atom lies at a depth of 0.0 Å for Pt and 0.3 Å for La", "note": "The lattice lengths are the unstrained crystal's, and the bare levels the strained film's.", "bare_work_function_eV": 4.0}, "fit": "5 cells of LaPt₂(100) on 4 of LaMg₂(100), with [01-3] along [011], in 153.4 Å² and 162 atoms; the film is strained by +0.4% and +0.4% in the plane and −0.4% along its normal", "values": {"work_of_separation_J_per_m2": 2.68, "shortest_distance_across_A": 2.6, "contact_potential_eV": 1.09}, "standard_errors": {}, "definitions": {"work_of_separation_J_per_m2": "The energy to part the interface into two relaxed slabs, with the film still strained.", "shortest_distance_across_A": "The shortest distance between an atom of the substrate and one of the film.", "contact_potential_eV": "The film's work function less the substrate's, on the bare faces that join."}, "search": ["the learned potential PET-MAD, with D3's dispersion, relaxed 120 placings of 9 pairs of endings, and has a work of separation of 2.80 J/m² for this one", "LaMg₂ ends, before relaxing and in one cell of its face, in La, Mg₂ at 1.1 Å, La at 2.2 Å", "LaPt₂ ends, before relaxing and in one cell of its face, in Pt₂, La at 1.0 Å, Pt₂ at 2.0 Å, La at 2.9 Å"], "other_endings": ["in the same DFT with LaPt₂ ending in Pt, La at 1.0 Å, Pt₂ at 2.0 Å, La at 2.9 Å (the cut goes through a plane of Pt₂, and leaves it partly filled, with Pt), which ranks 0.25 J/m² behind: contact potential +0.52 eV and work of separation 2.50 J/m², with a bare work function of 3.43 eV for LaPt₂ and Pt–Mg nearest across (its joined cell's furthest atom, of Pt, moved 2.48 Å; less sure, for a rearranged joined cell and the start of a reaction or of mixing)", "in the same DFT with LaMg₂ ending in Mg, La at 1.1 Å, Mg₂ at 2.2 Å (the cut goes through a plane of Mg₂, and leaves it partly filled, with Mg) and LaPt₂ ending in Pt, La at 1.0 Å, Pt₂ at 2.0 Å, La at 2.9 Å (the cut goes through a plane of Pt₂, and leaves it partly filled, with Pt), which ranks 0.33 J/m² behind: contact potential +0.17 eV and work of separation 2.49 J/m², with a bare work function of 3.27 eV for LaMg₂, a bare work function of 3.43 eV for LaPt₂ and Pt–Mg nearest across (its joined cell's furthest atom, of Mg, moved 2.78 Å; less sure, for a rearranged joined cell and a rearranged bare slab)"], "bonding": "shortest distance across 2.60 Å (Pt–Mg, the film's atom first); contacts within 1.17 times their covalent radii and 0.7 Å of both atoms' shortest: Pt–Mg 10.4 per nm² at 2.60–2.92 Å, Pt–La 16.3 per nm² at 2.68–3.41 Å, La–La 2.6 per nm² at 3.21–3.34 Å, La–Mg 1.3 per nm² at 3.35 Å", "structure": {"cell_A": [[12.387, 0.0, 0.0], [0.0, 12.387, 0.0], [0.0, 0.0, 38.4]], "symbols": "Mg Mg La Mg Mg La Mg Mg La Mg Mg La Mg Mg La Mg Mg La Mg Mg La Mg Mg La Mg Mg La Mg Mg La Mg Mg La Mg Mg La Mg Mg La Mg Mg La Mg Mg La Mg Mg La Mg Mg La Mg Mg La Mg Mg La Mg Mg La Mg Mg La Mg Mg La Mg Mg La Mg Mg La La Pt Pt La Pt Pt La Pt Pt La Pt Pt La Pt Pt La Pt Pt La Pt Pt La Pt Pt La Pt Pt La Pt Pt La Pt Pt La Pt Pt La Pt Pt La Pt Pt La Pt Pt La Pt Pt La Pt Pt La Pt Pt La Pt Pt La Pt Pt La Pt Pt La Pt Pt La Pt Pt La Pt Pt La Pt Pt La Pt Pt La Pt Pt La Pt Pt La Pt Pt La Pt Pt", "substrate_atoms": 72, "positions_from_the_learned_potential_A": [[4.66, 12.39, 7.46], [1.53, 0.0, 7.46], [12.38, 3.09, 8.5], [3.1, 1.57, 9.51], [3.09, 4.62, 9.51], [12.38, 0.0, 10.48], [1.55, 3.1, 11.68], [4.64, 3.1, 11.68], [3.1, 0.0, 12.74], [0.0, 4.65, 13.84], [0.0, 1.55, 13.84], [3.1, 3.1, 14.86], [4.71, 12.33, 16.0], [1.66, 0.06, 15.94], [12.34, 3.34, 17.4], [3.25, 1.61, 18.15], [2.95, 4.57, 18.14], [0.58, 0.2, 19.21], [4.66, 6.19, 7.46], [1.53, 6.2, 7.46], [12.38, 9.29, 8.5], [3.1, 7.76, 9.51], [3.09, 10.82, 9.51], [12.38, 6.2, 10.48], [1.55, 9.29, 11.68], [4.64, 9.29, 11.68], [3.1, 6.19, 12.74], [0.0, 10.84, 13.84], [0.0, 7.74, 13.84], [3.1, 9.3, 14.8], [4.53, 6.14, 15.94], [1.49, 6.25, 15.99], [0.17, 9.48, 17.06], [2.91, 7.85, 18.09], [3.26, 10.72, 18.08], [11.88, 7.38, 19.31], [10.85, 12.39, 7.46], [7.72, 0.0, 7.46], [6.18, 3.09, 8.5], [9.29, 1.57, 9.51], [9.29, 4.62, 9.51], [6.19, 0.0, 10.48], [7.74, 3.1, 11.68], [10.84, 3.1, 11.68], [9.29, 0.0, 12.74], [6.19, 4.65, 13.84], [6.19, 1.55, 13.84], [9.29, 3.1, 15.01], [10.9, 0.12, 15.98], [7.82, 12.28, 16.01], [6.24, 2.86, 17.4], [9.19, 1.54, 18.31], [9.4, 4.66, 18.33], [6.68, 11.23, 19.31], [10.85, 6.19, 7.46], [7.72, 6.2, 7.46], [6.18, 9.29, 8.5], [9.29, 7.76, 9.51], [9.29, 10.82, 9.51], [6.19, 6.2, 10.48], [7.74, 9.29, 11.68], [10.84, 9.29, 11.68], [9.29, 6.19, 12.74], [6.19, 10.84, 13.84], [6.19, 7.74, 13.84], [9.29, 9.3, 14.94], [10.75, 6.31, 16.02], [7.68, 6.07, 15.98], [6.02, 9.1, 17.05], [8.83, 7.82, 18.1], [9.75, 10.78, 18.11], [5.6, 6.02, 19.21], [11.17, 11.42, 30.94], [7.38, 11.7, 29.86], [6.2, 9.35, 29.87], [9.22, 9.3, 28.94], [6.89, 1.2, 27.89], [9.4, 12.32, 28.1], [6.78, 10.54, 26.94], [8.65, 8.06, 26.03], [9.89, 10.54, 26.03], [8.05, 0.58, 25.05], [8.02, 9.92, 24.1], [5.52, 11.19, 24.11], [10.66, 11.75, 23.12], [7.3, 11.82, 22.16], [6.06, 9.41, 22.2], [9.29, 9.3, 21.31], [6.91, 1.46, 20.12], [9.38, 12.27, 20.35], [6.21, 1.51, 30.94], [2.42, 1.79, 29.86], [1.25, 11.83, 29.87], [4.27, 11.78, 28.94], [1.94, 3.68, 27.89], [4.44, 2.41, 28.1], [1.82, 0.63, 26.94], [3.69, 10.54, 26.03], [4.94, 0.63, 26.03], [3.13, 3.08, 25.02], [3.05, 12.37, 24.06], [0.58, 1.22, 24.03], [5.52, 1.89, 23.03], [2.44, 1.85, 22.09], [1.13, 11.73, 22.04], [3.96, 12.01, 21.07], [1.6, 3.23, 19.92], [4.6, 2.97, 19.9], [8.69, 6.47, 30.94], [4.9, 6.74, 29.86], [3.73, 4.39, 29.87], [6.74, 4.35, 28.94], [4.41, 8.63, 27.89], [6.92, 7.37, 28.1], [4.3, 5.59, 26.94], [6.17, 3.11, 26.03], [7.41, 5.58, 26.03], [5.52, 8.08, 25.04], [5.58, 4.97, 24.04], [3.12, 6.21, 24.05], [7.94, 6.83, 23.13], [5.06, 6.84, 22.04], [3.75, 4.33, 22.09], [7.27, 4.1, 21.11], [4.46, 9.0, 19.96], [7.05, 8.13, 20.02], [3.73, 8.94, 30.94], [12.33, 9.22, 29.86], [11.16, 6.87, 29.87], [1.79, 6.82, 28.94], [11.85, 11.11, 27.89], [1.96, 9.84, 28.1], [11.73, 8.07, 26.94], [1.22, 5.59, 26.03], [2.46, 8.06, 26.03], [0.71, 10.48, 25.05], [0.65, 7.39, 24.12], [10.54, 8.66, 24.1], [3.1, 9.27, 22.96], [0.13, 9.17, 22.2], [11.27, 6.76, 22.17], [2.2, 6.53, 21.07], [11.53, 10.47, 20.03], [1.72, 9.58, 19.98], [1.26, 3.99, 30.94], [9.86, 4.26, 29.86], [8.68, 1.92, 29.87], [11.7, 1.87, 28.94], [9.37, 6.15, 27.89], [11.87, 4.89, 28.1], [9.25, 3.11, 26.94], [11.13, 0.63, 26.03], [12.37, 3.11, 26.03], [10.58, 5.58, 25.05], [10.53, 2.49, 24.14], [8.03, 3.71, 24.13], [0.69, 4.27, 23.05], [9.93, 4.44, 22.31], [8.64, 1.76, 22.31], [11.27, 2.12, 21.09], [9.19, 6.32, 20.35], [11.68, 4.75, 20.14]], "relaxed_positions_A": [[4.66, 12.39, 7.46], [1.53, 0.0, 7.46], [12.38, 3.09, 8.5], [3.1, 1.57, 9.51], [3.09, 4.62, 9.51], [12.38, 0.0, 10.48], [1.55, 3.1, 11.68], [4.64, 3.1, 11.68], [3.1, 0.0, 12.74], [0.0, 4.65, 13.84], [0.0, 1.55, 13.84], [3.1, 3.1, 14.88], [4.73, 12.32, 16.05], [1.68, 0.06, 15.95], [12.33, 3.34, 17.5], [3.26, 1.63, 18.15], [2.93, 4.56, 18.15], [0.65, 0.17, 19.21], [4.66, 6.19, 7.46], [1.53, 6.2, 7.46], [12.38, 9.29, 8.5], [3.1, 7.76, 9.51], [3.09, 10.82, 9.51], [12.38, 6.2, 10.48], [1.55, 9.29, 11.68], [4.64, 9.29, 11.68], [3.1, 6.19, 12.74], [0.0, 10.84, 13.84], [0.0, 7.74, 13.84], [3.1, 9.29, 14.82], [4.52, 6.13, 15.94], [1.46, 6.25, 16.05], [0.19, 9.52, 17.09], [2.9, 7.87, 18.14], [3.29, 10.71, 18.14], [11.88, 7.4, 19.43], [10.85, 12.39, 7.46], [7.72, 0.0, 7.46], [6.18, 3.09, 8.5], [9.29, 1.57, 9.51], [9.29, 4.62, 9.51], [6.19, 0.0, 10.48], [7.74, 3.1, 11.68], [10.84, 3.1, 11.68], [9.29, 0.0, 12.74], [6.19, 4.65, 13.84], [6.19, 1.55, 13.84], [9.29, 3.1, 15.0], [10.93, 0.13, 16.04], [7.8, 12.28, 16.08], [6.24, 2.86, 17.51], [9.22, 1.53, 18.39], [9.36, 4.65, 18.39], [6.69, 11.18, 19.42], [10.85, 6.19, 7.46], [7.72, 6.2, 7.46], [6.18, 9.29, 8.5], [9.29, 7.76, 9.51], [9.29, 10.82, 9.51], [6.19, 6.2, 10.48], [7.74, 9.29, 11.68], [10.84, 9.29, 11.68], [9.29, 6.19, 12.74], [6.19, 10.84, 13.84], [6.19, 7.74, 13.84], [9.29, 9.29, 15.0], [10.78, 6.3, 16.08], [7.65, 6.07, 16.04], [6.0, 9.06, 17.09], [8.82, 7.78, 18.18], [9.75, 10.81, 18.18], [5.54, 6.03, 19.2], [11.16, 11.42, 31.0], [7.37, 11.7, 29.91], [6.2, 9.35, 29.93], [9.22, 9.3, 29.0], [6.88, 1.2, 27.95], [9.39, 12.32, 28.16], [6.77, 10.54, 27.0], [8.64, 8.06, 26.09], [9.89, 10.54, 26.09], [8.04, 0.6, 25.11], [8.02, 9.93, 24.17], [5.53, 11.18, 24.18], [10.61, 11.74, 23.22], [7.3, 11.82, 22.25], [6.06, 9.41, 22.26], [9.29, 9.29, 21.39], [6.93, 1.48, 20.2], [9.33, 12.29, 20.43], [6.21, 1.51, 31.0], [2.42, 1.79, 29.91], [1.24, 11.83, 29.93], [4.26, 11.78, 29.0], [1.93, 3.68, 27.95], [4.44, 2.41, 28.16], [1.82, 0.64, 27.0], [3.69, 10.54, 26.09], [4.93, 0.63, 26.09], [3.12, 3.08, 25.09], [3.05, 12.37, 24.13], [0.57, 1.21, 24.1], [5.51, 1.88, 23.13], [2.44, 1.87, 22.18], [1.13, 11.75, 22.09], [3.96, 12.09, 21.11], [1.65, 3.22, 19.96], [4.54, 2.98, 19.96], [8.68, 6.47, 31.0], [4.89, 6.74, 29.91], [3.72, 4.39, 29.93], [6.74, 4.35, 29.0], [4.41, 8.63, 27.95], [6.91, 7.37, 28.16], [4.29, 5.59, 27.0], [6.17, 3.11, 26.09], [7.41, 5.58, 26.09], [5.52, 8.08, 25.09], [5.59, 4.99, 24.12], [3.12, 6.22, 24.12], [7.99, 6.83, 23.22], [5.06, 6.83, 22.09], [3.75, 4.32, 22.18], [7.18, 4.15, 21.23], [4.46, 8.92, 20.06], [7.06, 8.0, 20.17], [3.73, 8.94, 31.0], [12.33, 9.22, 29.91], [11.15, 6.87, 29.93], [1.78, 6.82, 29.0], [11.84, 11.11, 27.95], [1.96, 9.85, 28.16], [11.73, 8.07, 27.0], [1.21, 5.59, 26.09], [2.45, 8.06, 26.09], [0.7, 10.48, 25.1], [0.64, 7.4, 24.18], [10.54, 8.65, 24.16], [3.1, 9.29, 22.98], [0.12, 9.18, 22.27], [11.27, 6.76, 22.25], [2.22, 6.49, 21.12], [11.52, 10.57, 20.16], [1.73, 9.65, 20.06], [1.25, 3.99, 31.0], [9.85, 4.26, 29.91], [8.67, 1.92, 29.93], [11.69, 1.87, 29.0], [9.36, 6.15, 27.95], [11.87, 4.89, 28.16], [9.25, 3.11, 27.0], [11.12, 0.63, 26.09], [12.36, 3.11, 26.09], [10.59, 5.56, 25.12], [10.52, 2.49, 24.21], [8.03, 3.71, 24.21], [0.7, 4.29, 23.12], [9.92, 4.4, 22.36], [8.65, 1.79, 22.36], [11.37, 2.05, 21.22], [9.24, 6.29, 20.42], [11.64, 4.71, 20.2]], "largest_force_eV_per_A": 0.029}, "notes_on_the_results": {"warnings": ["The joined cell has rearranged, moving an atom of La in LaMg₂ by 1.3 Å, and another search could end elsewhere."]}, "run_times": ["structure search with the learned potential PET-MAD and D3 (162 atoms): 640 s on 16 vCPUs (AMD EPYC).", "r²SCAN+rVV10 relaxation of a slab in our DFT code, 7 runs (72 to 162 atoms): 115 to 1,583 s each on 16 vCPUs (AMD EPYC, Intel Xeon).", "r²SCAN+rVV10 single point of a slab in our DFT code, 3 runs (162 atoms): 428 to 608 s each on 60 vCPUs (AMD EPYC, Intel Xeon).", "r²SCAN+rVV10 single point of a slab in our DFT code, 4 runs (72 to 90 atoms): 204 to 310 s each on 16 vCPUs (AMD EPYC, Intel Xeon)."]}